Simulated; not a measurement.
{"formula": "KPbInBr6", "space_group": "P-31c", "property": "band gap", "method": {"name": "HSE06, without phonons or spin–orbit coupling, but for the values that name the coupling", "program": "dft", "known_error": "In our tests on 31 oxides and halides of Zn, Cd, Ga, In, Ge, Sn or Sb, HSE06's gap was nearly always narrower than the measured one, by 0.55 eV on average."}, "notes": ["HSE06's band edges were sought on its k-mesh, at points where the ground state's bands lie at or near their edges, and where its own levels pointed to a narrower gap. So a place that symmetry doesn't fix is usually taken from those bands, and is only rough.", "The change that spin–orbit coupling makes to the gap is from HSE06 made self-consistent with it.", "In our tests on five halides of Tl or Pb, HSE06's gap with the coupling was 0.4 to 1.0 eV narrower than the measured one.", "Coordinates of k are in the reciprocal axes of the conventional cell."], "values": {"band_gap_eV": 3.69, "gap_type": "indirect", "valence_top_at": "near k = (0.33, 0, 0)", "conduction_bottom_at": "Γ", "least_direct_gap_eV": 3.82, "least_direct_gap_at": "near k = (0.26, −0.13, 0.04)", "band_gap_with_spin_orbit_eV": 3.63, "least_direct_gap_with_spin_orbit_eV": 3.75}, "structure": {"cell": {"a": 7.445, "c": 13.288}, "sites": [["K", "2b", 0, 0, 0], ["Pb", "2c", "1/3", "2/3", 0.25], ["In", "2d", "2/3", "1/3", 0.25], ["Br", "12i", 0.0341, 0.3823, 0.6305]], "relaxed_in": "r²SCAN+rVV10", "starting_structure": "a calculated one from the Alexandria database"}, "ground_state": {"method": "r²SCAN+rVV10", "program": "dft", "energy_above_hull_meV_per_atom": 32, "band_gap_eV": 3.11, "band_gap_with_spin_orbit_eV": 3.05, "magnetic_order": "none"}, "run_times": {"this_property": ["HSE06 single point with band energies, 2 runs (18 atoms, 12 k-points): 31 s (bands at 2 k-points) and 37 s (bands at 4 k-points) on 16 vCPUs (Intel Xeon).", "HSE06+SOC single point with band energies (18 atoms, 12 k-points, bands at 2 k-points): 2.6 min on 32 vCPUs (Intel Xeon).", "Together these used 1.7 vCPU-hours."]}}